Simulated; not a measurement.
{"formula": "CaZnFe(AsO4)2(O2)", "space_group": "P-1", "property": "electric field gradients and quadrupole couplings", "method": {"name": "r²SCAN+U (U = 2.5 eV on Fe)", "program": "dft", "known_error": "In our tests on 74 crystals, none a known magnet or with a U, 83 quadrupole couplings lay typically 10% from the measured ones, but small ones can be far off, and in four salts with nearly degenerate d orbitals Fe's Mössbauer splittings were mostly 1.6 to 3 times too large."}, "notes": ["The gradients are for atoms at rest. Vzz is the tensor's principal value of largest size. A coupling is the size of eQVzz/h, for the isotope's tabulated quadrupole moment Q (Stone, IAEA, INDC(NDS)-0833, 2021). A site's number counts its element's sites in the structure's order.", "The gradients are those of the magnetic state, whose order, uneven filling of the orbitals or slight distortion can give a site a gradient or an asymmetry that the structure's symmetry forbids. Where it makes a site's atoms differ, the largest is given. An NQR line leaves out the hyperfine field of that order, which would split it.", "The remaining notes are on the crystal's structure and ground state.", "In our tests on oxides, the gap in r²SCAN with a U missed measured ones by 0.5 eV on average, and was about as often too wide as too narrow.", "r²SCAN+U can choose the wrong magnetic order, or give one to a crystal that really has none."], "caution": "Some of these results are doubtful; see the notes after them.", "structure": {"cell": {"a": 5.194, "b": 5.26, "c": 7.41, "alpha": 73.62, "beta": 73.86, "gamma": 76.5}, "sites": [["Ca", "1a", 0, 0, 0], ["Zn", "1g", 0, 0.5, 0.5], ["Fe", "1f", 0.5, 0, 0.5], ["As", "2i", 0.4374, 0.4202, 0.7889], ["O", "2i", 0.0856, 0.0828, 0.4536], ["O", "2i", 0.221, 0.6653, 0.249], ["O", "2i", 0.2772, 0.2736, 1.0039], ["O", "2i", 0.3373, 0.3107, 0.6212], ["O", "2i", 0.3468, 0.7617, 0.7437]], "relaxed_in": "r²SCAN+U (U = 2.5 eV on Fe)", "starting_structure": "a calculated one from the Alexandria database"}, "values": {"sites": {"Ca": {"Vzz_1e21_V_per_m2": -5.97, "asymmetry": 0.49, "isotope": "43Ca", "quadrupole_coupling_size_MHz": 5.89, "highest_NQR_line_MHz": 1.23}, "Zn": {"Vzz_1e21_V_per_m2": 9.07, "asymmetry": 0.95, "isotope": "67Zn", "quadrupole_coupling_size_MHz": 26.8, "highest_NQR_line_MHz": 7.14}, "Fe": {"Vzz_1e21_V_per_m2": 9.66, "asymmetry": 0.54}, "As": {"Vzz_1e21_V_per_m2": -9.78, "asymmetry": 0.84, "Vzz_axis": "at 15° to its shortest bond (to O)", "isotope": "75As", "quadrupole_coupling_size_MHz": 73.6, "highest_NQR_line_MHz": 40.9}, "O1": {"Vzz_1e21_V_per_m2": 22.2, "asymmetry": 0.82, "isotope": "17O", "quadrupole_coupling_size_MHz": 13.7, "highest_NQR_line_MHz": 3.74}, "O2": {"Vzz_1e21_V_per_m2": 12.5, "asymmetry": 0.6, "isotope": "17O", "quadrupole_coupling_size_MHz": 7.76, "highest_NQR_line_MHz": 2.19}, "O3": {"Vzz_1e21_V_per_m2": 13.8, "asymmetry": 0.06, "isotope": "17O", "quadrupole_coupling_size_MHz": 8.53, "highest_NQR_line_MHz": 2.56}, "O4": {"Vzz_1e21_V_per_m2": 11.7, "asymmetry": 0.66, "isotope": "17O", "quadrupole_coupling_size_MHz": 7.25, "highest_NQR_line_MHz": 2.03}, "O5": {"Vzz_1e21_V_per_m2": 12.2, "asymmetry": 0.41, "isotope": "17O", "quadrupole_coupling_size_MHz": 7.55, "highest_NQR_line_MHz": 2.19}}}, "ground_state": {"method": "r²SCAN+U", "program": "dft", "energy_above_hull_meV_per_atom": 87, "magnetic_order": "antiferromagnetic", "kind_of_order_is_decided_in_this_method": false}, "notes_on_the_results": {"notes": ["By Löwdin's projections, As's p orbital along the axis of Vzz holds 0.67 electrons, and the two across it 0.67 each on average. These counts move charge from anions to cations, so they compare only between sites with like neighbours, and to about 0.03 electron. In our tests an imbalance of under 0.2 electron followed the gradient poorly.", "Where the asymmetry is near 1, Vzz's sign and axis say little.", "The remaining notes are on the crystal's structure and ground state.", "The magnetic order is undecided, since the lowest states are too close to rank with confidence.", "The gap depends on the order: in r²SCAN+U and on the same k-points, another state, with a net moment of 1.0 μB per formula unit, has a gap that is 0.33 eV narrower.", "In its magnetic order, a distortion shifts atoms by up to 0.03 Å, which is averaged out in the structure that is given."]}, "run_times": {"this_property": ["r²SCAN+U single point with electric field gradients (30 atoms, 144 k-points, spin-polarised): 3.4 min on 16 vCPUs (Intel Xeon).", "r²SCAN+U single point (30 atoms, 144 k-points, spin-polarised): 9.2 min on 16 vCPUs (Intel Xeon).", "Together these used 3.4 vCPU-hours."]}}